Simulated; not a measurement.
{"step": "COOH* → CO* + OH*", "face": "RuAl(100)", "about": "Part of a network of reactions for the thermal atomic layer deposition of RuAl on itself. The slab was cut from the crystal at rev-vdW-DF2's lattice (a = 2.993 Å), and is 8.8 Å thick, with its lowest 57% of atoms held and Al outermost. In rev-vdW-DF2 it had the lowest surface energy of 8 endings of 5 low-index faces that aren't polar, each in its smallest cell, at chemical potentials midway between those of the film's equilibria with its two neighbouring solids. In rev-vdW-DF2's tests of this slab with Cl, CO and an adatom, a finer k-mesh than the energies' moved an energy of adsorption by up to 0.02 eV (0.9%), a wider cell (where the site was the same) by 0.02 eV (0.9%), and more held layers by 0.02 eV (1.2%), where the percentages are of those energies' mean size.", "method": "Plane-wave PAW DFT in our DFT code. rev-vdW-DF2 made the structures and vibrations, from starts that learned potentials proposed, and r²SCAN+rVV10, optB88-vdW and RPBE are single points on those structures. optB88-vdW is close kin to rev-vdW-DF2, so their agreement shows little, and RPBE has no dispersion, so it binds large fragments too weakly. A star marks what is adsorbed. Each fragment is alone in its cell on a clean face, where a film that grows is crowded and rough. Energies are electronic, with no zero-point energy unless they say so. The slab is Al48Ru36, with its lowest 48 atoms held, in a cell of 1.07 nm² by 25 Å, with a dipole correction. Its k-mesh is 2×2 shifted for structures and 3×3 for energies, which are extrapolated from a Gaussian smearing of 0.2 eV. Each energy had a search for lower electronic states. rev-vdW-DF2's also tested for a magnet, and the other methods have spin only where it found one. Wavenumbers are with the slab held still, so by the reduced mass the stretch of a bond to one of its atoms is too low, by up to about half where that atom is much the lighter. Reactants and products are each at their lowest found, and apart, from runs that aren't among those timed here. Atoms count as bonded within 1.22 times the sum of their covalent radii plus 0.1 Å, and hollows of different stacking aren't told apart.", "search": "The learned potential PET-MAD began 18 scans and 40 guesses with the bonds half made, and refined the lowest, which it also tried at 24 other places. Another learned potential climbed from 32 copies of the lowest tops. DFT tried 3 of the lowest paths, and a lower one may exist. Moves between sites and conformers are taken to be faster than the step. One calculator jumped between all these structures, which is the likely cause of any warning on its trajectory's energy.", "known_errors": ["Against 15 barriers of small molecules on Ru, Rh, Ir and NiAl, derived from measurements (three are those of functionals that match molecular beams, one of them RPBE), the mean absolute error was 0.41 eV (46% of the mean size) in rev-vdW-DF2, 0.50 (55%) in r²SCAN+rVV10, 0.35 (39%) in optB88-vdW and 0.16 (18%) in RPBE. On average rev-vdW-DF2 put the 7 from the gas 0.56 eV (77%) too low, the 5 splittings on the surface 0.29 eV (31%) too low and the 3 recombinations 0.28 eV (22%) too high. In rev-vdW-DF2, 29 differences between them of over 0.2 eV (0.87 on average) were 58% off, and 86% had the right sign. So rev-vdW-DF2 missed our pass mark (0.2 eV and 25%, with differences under 50% off and 85% right in sign). RPBE met it. Trends between faces are barely tested. No measured case had a halogen, a precursor or a large ligand, or was on Mo or a silicide.", "A random 162 steps were searched again on PET-MAD alone, about three times as hard and from another seed. In rev-vdW-DF2 its top was over 0.1 eV lower (about 14% of a typical barrier) in 24, and that much higher in 11. Only 10 of the lower ones were converged saddles that lead to the products, and those were at most 0.5 eV lower.", "As a test of the program alone, VASP made r²SCAN+rVV10 single points on the same structures for 1099 steps of smaller fragments without spin. Its barriers differed from our DFT code's by a mean 0.004 eV (0.6% of their mean size), and by at most 0.03."], "outcome": "The top is a saddle that was converged on DFT's forces, with a negative curvature along its mode. DFT relaxations from its two sides gave the structures before and after it. Those could stop at 0.05 eV/Å, so either may be a shelf and no true minimum.", "top_above_the_reactants_eV": {"rev-vdW-DF2": 0.56, "r²SCAN+rVV10": 0.57, "optB88-vdW": 0.56, "RPBE": 0.84, "range": "0.28 eV, 44% of their mean size (0.01 eV without RPBE)"}, "reaction_energy_eV": {"rev-vdW-DF2": -0.3, "r²SCAN+rVV10": -0.26, "optB88-vdW": -0.38, "RPBE": -0.36, "range": "0.12 eV, 37% of their mean size (0.12 eV without RPBE)", "signs": "agree"}, "rates": {"about": "By transition-state theory, at kT/h over the highest in free energy of the top and the two sides, with no tunnelling, diffusion or count of equivalent paths. Where two fragments meet, a constant is per site, and is to be multiplied by both coverages. The adsorbate's atoms vibrate harmonically on a rigid slab, with imaginary modes and those under 50 cm⁻¹ raised to that, which understates the entropy of what is loosely bound.", "°C": [200, 300, 400], "forward": {"rev-vdW-DF2_zero_point_change_to_the_top_eV": -0.08, "rev-vdW-DF2_prefactor_over_the_top_at_300_°C_per_s": "2.2e+12", "log10_rate_constant_per_s": {"rev-vdW-DF2": [7.1, 8.1, 8.8], "r²SCAN+rVV10": [7.1, 8.1, 8.7], "optB88-vdW": [7.2, 8.1, 8.8], "RPBE": [4.2, 5.7, 6.7], "range": [3.0, 2.4, 2.1], "range_without_RPBE": [0.1, 0.0, 0.1]}}, "backward": {"rev-vdW-DF2_zero_point_change_to_the_top_eV": 0.0, "rev-vdW-DF2_prefactor_over_the_top_at_300_°C_per_s": "2.0e+11", "log10_rate_constant_per_s": {"rev-vdW-DF2": [2.1, 3.7, 4.8], "r²SCAN+rVV10": [2.5, 4.0, 5.0], "optB88-vdW": [1.3, 3.0, 4.2], "RPBE": [-1.5, 0.7, 2.2], "range": [4.0, 3.3, 2.8], "range_without_RPBE": [1.2, 1.0, 0.8]}}}, "in_rev-vdW-DF2": {"apart": {"COOH*": "O to 1 Al; C to 1 Al", "CO*": "C to 1 Al", "OH*": "O to 2 Al"}, "along_the_path": {"before": {"eV_against_the_top_on_the_structures_mesh": -0.01, "parting_C2–O3_Å": 1.64, "bonded": "O to 1 Al (×2); C to 3 Al and 1 Ru"}, "top": {"eV_against_the_top_on_the_structures_mesh": 0.0, "parting_C2–O3_Å": 1.77, "bonded": "O to 1 Al (×2); C to 2 Al and 1 Ru"}, "after": {"eV_against_the_top_on_the_structures_mesh": -0.5, "parting_C2–O3_Å": 3.18, "bonded": "O to 1 Al (×2); C to 2 Al and 1 Ru"}}, "at_the_top": {"bonds_to_the_slab_Å": {"O1–Al(s)": [1.86], "C2–Al(s)": [1.95, 2.3], "C2–Ru(s)": [2.32], "O3–Al(s)": [1.88]}, "own_bonds_Å": {"O1–C2": 1.32, "C2–O3": 1.77, "O3–H4": 0.97}, "bader_charge_e": -1.96, "bader_charges_e": {"O1": -1.32, "C2": -0.01, "O3": -1.2, "H4": 0.56}, "work_function_eV": {"clean": 3.36, "with_it": 3.66}, "d_band_centre_of_the_bonded_atoms_when_clean_eV": -1.24, "largest_move_of_a_slab_atom_Å": 0.2, "wavenumbers_cm-1": "125i 152 170 282 306 418 494 584 611 847 1148 3658", "structure_Å": "O1 0.00 0.00 1.73; C2 0.75 -0.89 1.10; O3 0.44 -2.48 1.83; H4 1.13 -2.56 2.52; Al(s) -0.26 0.95 0.15; Ru(s) 0.26 -1.15 -1.15; Al(s) 2.44 -0.76 0.14; Al(s) 0.63 -3.26 0.14"}}, "run_times": ["a search for a fragment's poses with the learned potential PET-MAD (88 atoms): 417 s on 16 vCPUs (AMD EPYC).", "a search for a step's saddles with the learned potential PET-MAD (88 atoms): 682 s on 16 vCPUs (AMD EPYC).", "rev-vdW-DF2 search for a saddle and its ends in our DFT code, with the learned potential PET-MAD choosing the steps (88 atoms): 808 s on 16 vCPUs (AMD EPYC).", "rev-vdW-DF2 relaxation of a slab in our DFT code (84 atoms): 28 s on 16 vCPUs (AMD EPYC).", "rev-vdW-DF2 single point on a slab in our DFT code, with a search for lower electronic states, 3 runs (84 to 88 atoms): 19 to 354 s each on 16 vCPUs (AMD EPYC).", "r²SCAN+rVV10 single point on a slab in our DFT code, with a search for lower electronic states, 2 runs (84 to 88 atoms): 89 to 167 s each on 16 vCPUs (AMD EPYC).", "optB88-vdW single point on a slab in our DFT code, with a search for lower electronic states, 2 runs (84 to 88 atoms): 42 to 57 s each on 16 vCPUs (AMD EPYC).", "RPBE single point on a slab in our DFT code, with a search for lower electronic states, 2 runs (84 to 88 atoms): 21 to 62 s each on 16 vCPUs (AMD EPYC).", "searches for saddles and their ends with a learned potential, and not DFT (88 atoms): 40 s on one shared H100.", "rev-vdW-DF2 force constants of an adsorbate by finite differences in our DFT code (88 atoms): 443 s on 16 vCPUs (AMD EPYC)."]}